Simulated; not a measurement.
{"series": "Loss of vinyl from MH(vinyl) as a radical, in the gas", "what_changes": "the central atom, M", "about": "These values are gathered from the members' own records, and the series may have further members that aren't given here. A pair of members is compared in the methods that have both. The methods disagree on it if two put it in opposite orders, each by more than any stated margin, and it's otherwise too close to tell if one is within that margin. Signs are counted likewise. A percentage is null where the mean size is within the margin. Agreement between methods doesn't show that they're right.", "quantities": [{"quantity": "the reaction's enthalpy at 298 K, in kJ/mol", "methods_and_checks": ["Single points, in Gaussian bases, on PBE0-D3(BJ) structures, with shared vibrational and spin–orbit terms. CCSD(T) is in a triple-zeta basis, with MP2's correction to quadruple zeta. A member may never have been made. The check that follows covers only the members that are marked as within it. On 36 measured main-group bond enthalpies (nearly all to H, halogens or alkyls, and none of them to Ga or In), ωB97M-V is off by a mean of 10 kJ/mol (3.1%), and passes the marks that were set beforehand."], "members": [{"member": "ZnH(vinyl)", "ωB97M-V": 339.6, "PBE0-D3(BJ)": 324.4, "r²SCAN-D4": 315.2, "ωB97M(2)": 345.6, "CCSD(T)": 352.5}, {"member": "SeH(vinyl)", "ωB97M-V": 301.6, "PBE0-D3(BJ)": 305.7, "r²SCAN-D4": 293.0, "ωB97M(2)": 311.7, "CCSD(T)": 304.9}, {"member": "TeH(vinyl)", "note": "TeH has a degenerate ground state, whose spin–orbit lowering (about 22 kJ/mol to first order) is treated only roughly, and may be missed in part or wholly. Every method shares that error.", "ωB97M-V": 250.1, "PBE0-D3(BJ)": 253.3, "r²SCAN-D4": 238.3, "ωB97M(2)": 260.6, "CCSD(T)": 255.5}], "agreement": {"margin": 4.0, "all methods": {"on_each_member's_sign": {"agree": 3, "disagree": 0}, "on_each_pair's_order": {"agree": 3, "disagree": 0}}, "PBE0-D3(BJ) against ωB97M-V": {"on_each_member's_sign": {"agree": 3, "disagree": 0}, "on_each_pair's_order": {"agree": 3, "disagree": 0}, "mean_difference": -2.63, "mean_absolute_difference_as_percent_of_the_mean_size": 2.5, "mean_absolute_difference_in_changes_between_members_as_percent_of_their_mean_size": 21.6}, "r²SCAN-D4 against ωB97M-V": {"on_each_member's_sign": {"agree": 3, "disagree": 0}, "on_each_pair's_order": {"agree": 3, "disagree": 0}, "mean_difference": -14.9, "mean_absolute_difference_as_percent_of_the_mean_size": 5.0, "mean_absolute_difference_in_changes_between_members_as_percent_of_their_mean_size": 17.7}, "ωB97M(2) against ωB97M-V": {"on_each_member's_sign": {"agree": 3, "disagree": 0}, "on_each_pair's_order": {"agree": 3, "disagree": 0}, "mean_difference": 8.87, "mean_absolute_difference_as_percent_of_the_mean_size": 3.0, "mean_absolute_difference_in_changes_between_members_as_percent_of_their_mean_size": 5.0}, "CCSD(T) against ωB97M-V": {"on_each_member's_sign": {"agree": 3, "disagree": 0}, "on_each_pair's_order": {"agree": 3, "disagree": 0}, "mean_difference": 7.2, "mean_absolute_difference_as_percent_of_the_mean_size": 2.4, "mean_absolute_difference_in_changes_between_members_as_percent_of_their_mean_size": 10.7}}}, {"quantity": "the length of the bond that breaks, in Å", "methods_and_checks": ["Relaxed in PBE0-D3(BJ), in the DFT code. On 33 measured gas-phase bond lengths, PBE0-D3(BJ) is off by a mean of 0.009 Å (0.5%), and passes the marks that were set beforehand."], "members": [{"member": "ZnH(vinyl)", "PBE0-D3(BJ)": 1.914}, {"member": "SeH(vinyl)", "PBE0-D3(BJ)": 1.889}, {"member": "TeH(vinyl)", "PBE0-D3(BJ)": 2.094}]}]}